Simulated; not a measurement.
{"series": "dissociative adsorption, as the face changes (reaction: GeH₃C₄H₉(g) → GeH₂C₄H₉* + H*; crystal: Ge; cover of the other sites: none)", "what_changes": "the face", "about": "These values are gathered from the members' own records, and the series may have further members that aren't given here. A pair of members is compared in the methods that have both. The methods disagree on it if two put it in opposite orders, each by more than any stated margin, and it's otherwise too close to tell if one is within that margin. Signs are counted likewise. A percentage is null where the mean size is within the margin. Agreement between methods doesn't show that they're right.", "quantities": [{"quantity": "the barrier from the lowest earlier minimum on the surface to the saddle, in eV", "methods_and_checks": ["Plane-wave PAW DFT on slabs in the DFT code, with no zero-point terms. A learned potential proposed the structures, r²SCAN+rVV10 converged them, and any other method is a single point on those. This sort of step missed our check against measurements. Against 3 measured activation energies of hydrides' and HCl's sticking on Si(001) and Ge(001), with zero-point terms added and the lowest of our mechanisms for each, r²SCAN+rVV10 was off by 0.33 eV on average (98% of their mean size), and too low in each. On the same structures the error was 0.26 eV (77%) in HSE06-D3(BJ), 0.21 eV (62%) in rev-vdW-DF2, 0.19 eV (57%) in RPBE. An apparent activation energy of sticking is only a rough measure of the saddle's energy from the gas. RPBE has no dispersion term, so can put a state that dispersion binds, as it does a large adsorbed molecule, far too high. The methods' agreement is therefore also counted without it."], "members": [{"member": "(001)-2×1, at the two atoms of one dimer (bare Ge and bare Ge)", "r²SCAN+rVV10": 0.59, "HSE06-D3(BJ)": 0.65, "rev-vdW-DF2": 0.63, "RPBE": 0.57}, {"member": "(111)-2×2 with adatoms, at an adatom and the nearest rest atom (bare Ge and bare Ge)", "r²SCAN+rVV10": 0.97, "HSE06-D3(BJ)": 1.06, "rev-vdW-DF2": 0.96, "RPBE": 1.15}], "agreement": {"margin": 0.03, "all methods but RPBE": {"on_each_member's_sign": {"agree": 2, "disagree": 0}, "on_each_pair's_order": {"agree": 1, "disagree": 0}}, "all methods": {"on_each_member's_sign": {"agree": 2, "disagree": 0}, "on_each_pair's_order": {"agree": 1, "disagree": 0}}, "HSE06-D3(BJ) against r²SCAN+rVV10": {"on_each_member's_sign": {"agree": 2, "disagree": 0}, "on_each_pair's_order": {"agree": 1, "disagree": 0}, "mean_difference": 0.075, "mean_absolute_difference_as_percent_of_the_mean_size": 9.6, "mean_absolute_difference_in_changes_between_members_as_percent_of_their_mean_size": 7.9}, "rev-vdW-DF2 against r²SCAN+rVV10": {"on_each_member's_sign": {"agree": 2, "disagree": 0}, "on_each_pair's_order": {"agree": 1, "disagree": 0}, "mean_difference": 0.015, "mean_absolute_difference_as_percent_of_the_mean_size": 3.2, "mean_absolute_difference_in_changes_between_members_as_percent_of_their_mean_size": 13.2}, "RPBE against r²SCAN+rVV10": {"on_each_member's_sign": {"agree": 2, "disagree": 0}, "on_each_pair's_order": {"agree": 1, "disagree": 0}, "mean_difference": 0.08, "mean_absolute_difference_as_percent_of_the_mean_size": 12.8, "mean_absolute_difference_in_changes_between_members_as_percent_of_their_mean_size": 52.6}}}, {"quantity": "the largest rise on the whole way from the reactants to the products, any desorption included, in eV", "methods_and_checks": ["Plane-wave PAW DFT on slabs in the DFT code, with no zero-point terms. A learned potential proposed the structures, r²SCAN+rVV10 converged them, and any other method is a single point on those. This sort of step missed our check against measurements. Against 3 measured activation energies of hydrides' and HCl's sticking on Si(001) and Ge(001), with zero-point terms added and the lowest of our mechanisms for each, r²SCAN+rVV10 was off by 0.33 eV on average (98% of their mean size), and too low in each. On the same structures the error was 0.26 eV (77%) in HSE06-D3(BJ), 0.21 eV (62%) in rev-vdW-DF2, 0.19 eV (57%) in RPBE. An apparent activation energy of sticking is only a rough measure of the saddle's energy from the gas. RPBE has no dispersion term, so can put a state that dispersion binds, as it does a large adsorbed molecule, far too high. The methods' agreement is therefore also counted without it."], "members": [{"member": "(001)-2×1, at the two atoms of one dimer (bare Ge and bare Ge)", "r²SCAN+rVV10": 0.59, "HSE06-D3(BJ)": 0.65, "rev-vdW-DF2": 0.63, "RPBE": 0.76}, {"member": "(111)-2×2 with adatoms, at an adatom and the nearest rest atom (bare Ge and bare Ge)", "r²SCAN+rVV10": 0.97, "HSE06-D3(BJ)": 1.06, "rev-vdW-DF2": 0.96, "RPBE": 1.48}], "agreement": {"margin": 0.03, "all methods but RPBE": {"on_each_member's_sign": {"agree": 2, "disagree": 0}, "on_each_pair's_order": {"agree": 1, "disagree": 0}}, "all methods": {"on_each_member's_sign": {"agree": 2, "disagree": 0}, "on_each_pair's_order": {"agree": 1, "disagree": 0}}, "HSE06-D3(BJ) against r²SCAN+rVV10": {"on_each_member's_sign": {"agree": 2, "disagree": 0}, "on_each_pair's_order": {"agree": 1, "disagree": 0}, "mean_difference": 0.075, "mean_absolute_difference_as_percent_of_the_mean_size": 9.6, "mean_absolute_difference_in_changes_between_members_as_percent_of_their_mean_size": 7.9}, "rev-vdW-DF2 against r²SCAN+rVV10": {"on_each_member's_sign": {"agree": 2, "disagree": 0}, "on_each_pair's_order": {"agree": 1, "disagree": 0}, "mean_difference": 0.015, "mean_absolute_difference_as_percent_of_the_mean_size": 3.2, "mean_absolute_difference_in_changes_between_members_as_percent_of_their_mean_size": 13.2}, "RPBE against r²SCAN+rVV10": {"on_each_member's_sign": {"agree": 2, "disagree": 0}, "on_each_pair's_order": {"agree": 1, "disagree": 0}, "mean_difference": 0.34, "mean_absolute_difference_as_percent_of_the_mean_size": 43.6, "mean_absolute_difference_in_changes_between_members_as_percent_of_their_mean_size": 89.5}}}, {"quantity": "the saddle's energy from the gas, in eV", "methods_and_checks": ["Plane-wave PAW DFT on slabs in the DFT code, with no zero-point terms. A learned potential proposed the structures, r²SCAN+rVV10 converged them, and any other method is a single point on those. This sort of step missed our check against measurements. Against 3 measured activation energies of hydrides' and HCl's sticking on Si(001) and Ge(001), with zero-point terms added and the lowest of our mechanisms for each, r²SCAN+rVV10 was off by 0.33 eV on average (98% of their mean size), and too low in each. On the same structures the error was 0.26 eV (77%) in HSE06-D3(BJ), 0.21 eV (62%) in rev-vdW-DF2, 0.19 eV (57%) in RPBE. An apparent activation energy of sticking is only a rough measure of the saddle's energy from the gas. RPBE has no dispersion term, so can put a state that dispersion binds, as it does a large adsorbed molecule, far too high. The methods' agreement is therefore also counted without it."], "members": [{"member": "(001)-2×1, at the two atoms of one dimer (bare Ge and bare Ge)", "r²SCAN+rVV10": -0.16, "HSE06-D3(BJ)": -0.24, "rev-vdW-DF2": 0.01, "RPBE": 0.76}, {"member": "(111)-2×2 with adatoms, at an adatom and the nearest rest atom (bare Ge and bare Ge)", "r²SCAN+rVV10": 0.47, "HSE06-D3(BJ)": 0.39, "rev-vdW-DF2": 0.5, "RPBE": 1.48}], "agreement": {"margin": 0.03, "all methods but RPBE": {"on_each_member's_sign": {"agree": 1, "disagree": 0, "too_close_to_tell": 1}, "on_each_pair's_order": {"agree": 1, "disagree": 0}}, "all methods": {"on_each_member's_sign": {"agree": 1, "disagree": 1}, "on_each_pair's_order": {"agree": 1, "disagree": 0}}, "HSE06-D3(BJ) against r²SCAN+rVV10": {"on_each_member's_sign": {"agree": 2, "disagree": 0}, "on_each_pair's_order": {"agree": 1, "disagree": 0}, "mean_difference": -0.08, "mean_absolute_difference_as_percent_of_the_mean_size": 25.4, "mean_absolute_difference_in_changes_between_members_as_percent_of_their_mean_size": 0.0}, "rev-vdW-DF2 against r²SCAN+rVV10": {"on_each_member's_sign": {"agree": 1, "disagree": 0, "too_close_to_tell": 1}, "on_each_pair's_order": {"agree": 1, "disagree": 0}, "mean_difference": 0.1, "mean_absolute_difference_as_percent_of_the_mean_size": 31.7, "mean_absolute_difference_in_changes_between_members_as_percent_of_their_mean_size": 22.2}, "RPBE against r²SCAN+rVV10": {"on_each_member's_sign": {"agree": 1, "disagree": 1}, "on_each_pair's_order": {"agree": 1, "disagree": 0}, "mean_difference": 0.965, "mean_absolute_difference_as_percent_of_the_mean_size": 306.3, "mean_absolute_difference_in_changes_between_members_as_percent_of_their_mean_size": 14.3}}}, {"quantity": "the adsorption energy, in eV", "methods_and_checks": ["Plane-wave PAW DFT on slabs in the DFT code, with no zero-point terms. A learned potential proposed the structures, r²SCAN+rVV10 converged them, and any other method is a single point on those. This sort of step missed our check against measurements. Against 3 measured activation energies of hydrides' and HCl's sticking on Si(001) and Ge(001), with zero-point terms added and the lowest of our mechanisms for each, r²SCAN+rVV10 was off by 0.33 eV on average (98% of their mean size), and too low in each. On the same structures the error was 0.26 eV (77%) in HSE06-D3(BJ), 0.21 eV (62%) in rev-vdW-DF2, 0.19 eV (57%) in RPBE. An apparent activation energy of sticking is only a rough measure of the saddle's energy from the gas. RPBE has no dispersion term, so can put a state that dispersion binds, as it does a large adsorbed molecule, far too high. The methods' agreement is therefore also counted without it."], "members": [{"member": "(001)-2×1, at the two atoms of one dimer (bare Ge and bare Ge)", "r²SCAN+rVV10": -0.75, "HSE06-D3(BJ)": -0.89, "rev-vdW-DF2": -0.63, "RPBE": 0.19}, {"member": "(111)-2×2 with adatoms, at an adatom and the nearest rest atom (bare Ge and bare Ge)", "r²SCAN+rVV10": -0.49, "HSE06-D3(BJ)": -0.66, "rev-vdW-DF2": -0.47, "RPBE": 0.33}], "agreement": {"margin": 0.03, "all methods but RPBE": {"on_each_member's_sign": {"agree": 2, "disagree": 0}, "on_each_pair's_order": {"agree": 1, "disagree": 0}}, "all methods": {"on_each_member's_sign": {"agree": 0, "disagree": 2}, "on_each_pair's_order": {"agree": 1, "disagree": 0}}, "HSE06-D3(BJ) against r²SCAN+rVV10": {"on_each_member's_sign": {"agree": 2, "disagree": 0}, "on_each_pair's_order": {"agree": 1, "disagree": 0}, "mean_difference": -0.155, "mean_absolute_difference_as_percent_of_the_mean_size": 25.0, "mean_absolute_difference_in_changes_between_members_as_percent_of_their_mean_size": 11.5}, "rev-vdW-DF2 against r²SCAN+rVV10": {"on_each_member's_sign": {"agree": 2, "disagree": 0}, "on_each_pair's_order": {"agree": 1, "disagree": 0}, "mean_difference": 0.07, "mean_absolute_difference_as_percent_of_the_mean_size": 11.3, "mean_absolute_difference_in_changes_between_members_as_percent_of_their_mean_size": 38.5}, "RPBE against r²SCAN+rVV10": {"on_each_member's_sign": {"agree": 0, "disagree": 2}, "on_each_pair's_order": {"agree": 1, "disagree": 0}, "mean_difference": 0.88, "mean_absolute_difference_as_percent_of_the_mean_size": 141.9, "mean_absolute_difference_in_changes_between_members_as_percent_of_their_mean_size": 46.2}}}, {"quantity": "the reaction energy, in eV", "methods_and_checks": ["Plane-wave PAW DFT on slabs in the DFT code, with no zero-point terms. A learned potential proposed the structures, r²SCAN+rVV10 converged them, and any other method is a single point on those. This sort of step missed our check against measurements. Against 3 measured activation energies of hydrides' and HCl's sticking on Si(001) and Ge(001), with zero-point terms added and the lowest of our mechanisms for each, r²SCAN+rVV10 was off by 0.33 eV on average (98% of their mean size), and too low in each. On the same structures the error was 0.26 eV (77%) in HSE06-D3(BJ), 0.21 eV (62%) in rev-vdW-DF2, 0.19 eV (57%) in RPBE. An apparent activation energy of sticking is only a rough measure of the saddle's energy from the gas. RPBE has no dispersion term, so can put a state that dispersion binds, as it does a large adsorbed molecule, far too high. The methods' agreement is therefore also counted without it."], "members": [{"member": "(001)-2×1, at the two atoms of one dimer (bare Ge and bare Ge)", "r²SCAN+rVV10": -1.97, "HSE06-D3(BJ)": -2.11, "rev-vdW-DF2": -1.58, "RPBE": -0.76}, {"member": "(111)-2×2 with adatoms, at an adatom and the nearest rest atom (bare Ge and bare Ge)", "r²SCAN+rVV10": -1.27, "HSE06-D3(BJ)": -1.49, "rev-vdW-DF2": -0.94, "RPBE": -0.32}], "agreement": {"margin": 0.03, "all methods but RPBE": {"on_each_member's_sign": {"agree": 2, "disagree": 0}, "on_each_pair's_order": {"agree": 1, "disagree": 0}}, "all methods": {"on_each_member's_sign": {"agree": 2, "disagree": 0}, "on_each_pair's_order": {"agree": 1, "disagree": 0}}, "HSE06-D3(BJ) against r²SCAN+rVV10": {"on_each_member's_sign": {"agree": 2, "disagree": 0}, "on_each_pair's_order": {"agree": 1, "disagree": 0}, "mean_difference": -0.18, "mean_absolute_difference_as_percent_of_the_mean_size": 11.1, "mean_absolute_difference_in_changes_between_members_as_percent_of_their_mean_size": 11.4}, "rev-vdW-DF2 against r²SCAN+rVV10": {"on_each_member's_sign": {"agree": 2, "disagree": 0}, "on_each_pair's_order": {"agree": 1, "disagree": 0}, "mean_difference": 0.36, "mean_absolute_difference_as_percent_of_the_mean_size": 22.2, "mean_absolute_difference_in_changes_between_members_as_percent_of_their_mean_size": 8.6}, "RPBE against r²SCAN+rVV10": {"on_each_member's_sign": {"agree": 2, "disagree": 0}, "on_each_pair's_order": {"agree": 1, "disagree": 0}, "mean_difference": 1.08, "mean_absolute_difference_as_percent_of_the_mean_size": 66.7, "mean_absolute_difference_in_changes_between_members_as_percent_of_their_mean_size": 37.1}}}]}